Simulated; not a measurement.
{"property": "XPS core-level shifts at a defect", "host": "bulk 2H-WSe₂", "formula": "WSe2", "space_group": "P6_3/mmc", "defect": "a vacancy of W", "symbol": "v_W(0)", "charge": 0, "series": ["Core-level shifts of the host's atoms around native defects in bulk 2H-WSe₂"], "method": "Every value is calculated by DFT, and not measured, in the plane-wave PAW program VASP 6.6.1. The cell has 120 sites, on the measured lattice (Schutte et al., Journal of Solid State Chemistry, 1987, doi:10.1016/0022-4596(87)90057-0), with one mean-value k-point, a cutoff of 320 eV and the PAW files Se_GW and W_sv. The start is the lowest state of this charge in an earlier search of many sites, shapes and spins, in r²SCAN and HSE06. Its relaxation is in the meta-GGA r²SCAN, as a closed shell. That state's bonds, charges and core levels are used to choose at most three atoms, within 5.5 Å of the defect. On that structure, r²SCAN, the screened hybrid HSE06 and the GGA PBEsol give each one's binding energy as the difference of two total energies (ΔSCF), without and with a whole core hole. Its electron leaves the cell, the valence electrons relax, and the atoms and the other core electrons are held. The hole has no spin, and there is no spin–orbit coupling. Such an energy holds a constant of the PAW file, so only its shift is given, from a reference in the same supercell. Our own code aligns each cell with the perfect one by its far atoms' core levels, and takes out the potential of a charged defect's images, as Kumagai and Oba's point charges (Phys. Rev. B 89, 195205) in the crystal's calculated static permittivity. Bader charges are from critic2, with the smooth valence density summed in the whole density's basins, so they can differ from all-electron ones. The warm-ups start from neutral atoms' density, which in a charged cell draws a harmless warning from VASP's mixer (BRMIX).", "definitions": "A positive shift is to a higher binding energy. It's that between two peaks of one sample, with one Fermi level, in the limit of few defects. A defect that moves the Fermi level also moves all the peaks together, which isn't counted. A charged defect's own potential is counted, with no screening by free carriers or by a nearby defect of the other sign. The initial-state part is from the Kohn–Sham core level in the ground state, and the screening part is the rest, which is negative where the electrons screen the hole better than at the reference. The final state is the one that an SCF with a closed shell reached, and there are no satellites, widths or intensities. Few atoms lie beside a dilute defect, so a shift doesn't show that its peak could be seen. A small v is a vacancy.", "lab_check": "This method missed its lab check, whose mark was a mean miss of 25%. On 36 shifts of a host's atom with one or two known bonds changed, r²SCAN's mean miss was 0.63 eV, or 56% of the measured shifts' mean size (59% in HSE06 and 52% in PBEsol). Of the 34 that were measured at 0.3 eV or more, it gave 33 the right sign and 1 almost no shift, but it gave the smaller shift of Si–H in silicon the wrong sign. All are lines of O, C, Si, Ge or As, so no metal's line was checked, and none was measured at a lone defect in a bulk crystal. They are of the same bond at a surface, at an interface or in a film, where its strain, screening and charge differ. Our shift was too large in 13 of the 14 where our defect was charged (mostly O–H), and too small in 15 of the 22 where it was neutral. On 6 shifts between two forms of a guest, mostly in heavily doped or implanted samples, r²SCAN's mean miss was 2.55 eV (89%), with every sign right. Most of that miss is from two shifts in SiO₂ between forms of opposite charge, which it made about 2.5 times too large.", "known_error": "In our tests in r²SCAN, a cell about twice as large moved 35 shifts at 16 charged defects by a mean 0.02 eV (1.5% of their mean size) and at most 0.08, and 12 shifts at 6 neutral ones by a mean 0.04 eV (6%) and at most 0.15, at a deep defect in silicon. A cutoff of 600 eV with harder PAW files for the light elements moved 20 shifts by a mean 0.01 eV (0.7%). Like atoms' core levels in the perfect cells differ by up to 0.04 eV, and mostly by under 0.01, so a shift of under 0.1 eV means little. Searching 61 defects again, with three times the random moves, found a lower state at 7 of their 183 stable charges (4%).", "notes": ["In the search for starts, another spin was too close to this closed shell to tell which is lower."], "lines": [{"line": "Se 3d", "atom": "Se3", "which": "the Se whose bonds the defect changes most, or one of several such, which is on or near a site of its own, 2.5 Å from the nearest part of the defect", "neighbours_in_r²SCAN": "2 W at 2.45 to 2.55 Å", "Bader_charge_in_r²SCAN_e": -0.48, "against": "the line of Se in the perfect crystal", "shift_eV": {"r²SCAN": -0.96, "HSE06": -0.97, "PBEsol": -0.91}, "agreement_between_methods": "The three methods agree on the sign. They span 0.06 eV, or 6% of their mean size.", "parts_in_r²SCAN_eV": {"initial_state": -0.56, "screening": -0.4}, "alignment_and_images_included_in_r²SCAN_eV": -0.13, "reference_sites_in_r²SCAN": [{"neighbours": "3 W at 2.52 Å", "Bader_charge_e": -0.54}]}, {"line": "W 4f", "atom": "W7", "which": "of the W at and around the defect, the one with the largest initial-state shift, which is on or near a site of its own, 3.3 Å from the nearest part of the defect", "neighbours_in_r²SCAN": "6 Se at 2.44 to 2.56 Å", "Bader_charge_in_r²SCAN_e": 1.17, "against": "the line of W in the perfect crystal", "note": "With the hole the lowest empty level lies only 0.14 eV in r²SCAN and 0.13 eV in PBEsol above the highest filled one, at this k-point. So some charge may have fallen towards that hole, or another final state may lie close by, and this shift is less sure.", "shift_eV": {"r²SCAN": 0.16, "HSE06": 0.22, "PBEsol": 0.1}, "agreement_between_methods": "The three methods don't settle the sign, as at least one is within 0.1 eV of zero. They span 0.12 eV, or 75% of their mean size.", "parts_in_r²SCAN_eV": {"initial_state": 0.22, "screening": -0.06}, "alignment_and_images_included_in_r²SCAN_eV": -0.13, "reference_sites_in_r²SCAN": [{"neighbours": "6 Se at 2.52 Å", "Bader_charge_e": 1.08}]}], "structure_in_r²SCAN": {"shape": "A 6-fold site of W is empty.", "largest_force_eV_per_Å": 0.04, "triplet_above_the_closed_shell_at_this_structure_and_k_point_eV": 0.28, "nearest_and_most_shifted_atoms": {"columns": "atom, x, y and z (Å from the defect's middle), Bader charge (e), and initial-state shift (eV; Se 3d and W 4f) from its own site in the perfect crystal, or for one of the defect's own atoms from its reference", "rows": ["Se1 -1.653 0.895 1.600 -0.47 -0.45", "Se2 -0.051 -1.885 -1.606 -0.46 -0.46", "Se3 1.700 0.926 -1.635 -0.48 -0.56", "Se4 0.051 -1.917 1.660 -0.47 -0.53", "Se5 -1.638 1.004 -1.666 -0.47 -0.52", "Se6 1.660 1.013 1.647 -0.47 -0.56", "W7 -1.702 2.837 -0.061 +1.17 +0.22", "W8 1.605 -2.895 0.057 +1.17 +0.22", "W9 -1.611 -2.899 -0.032 +1.16 +0.20", "W10 -3.317 0.054 0.030 +1.16 +0.20", "W11 3.331 0.066 -0.029 +1.17 +0.21", "W12 1.725 2.851 0.034 +1.17 +0.21", "Se13 3.238 -1.880 -1.630 -0.54 +0.09", "Se14 -0.008 3.745 1.630 -0.54 +0.10", "Se15 -3.237 -1.879 1.646 -0.54 +0.11", "Se16 -3.246 -1.863 -1.649 -0.54 +0.11"]}, "primitive_cell_Å": ["3.2820 0.0000 0.0000", "-1.6410 2.8423 0.0000", "0.0000 0.0000 12.9600"], "supercell_matrix": [[0, -4, 0], [1, 0, 1], [-5, -3, 0]], "nearest_image_Å": 13.1}, "run_times": ["r²SCAN relaxation in VASP, with core levels and a triplet's single point (119 atoms): 613 s on 16 vCPUs (Intel Xeon).", "r²SCAN relaxation of the perfect cell in VASP, with core levels (120 atoms): 341 s on 16 vCPUs (AMD EPYC).", "r²SCAN single point in VASP, and its Bader charges in critic2, 2 runs (119 to 120 atoms): 173 to 188 s each on 16 vCPUs (AMD EPYC, Intel Xeon).", "r²SCAN single points without a core hole and with each, in VASP, from a semilocal warm-up, 3 runs (119 to 120 atoms): 311 to 426 s each on 16 vCPUs (AMD EPYC).", "HSE06 single point without a core hole, in VASP, from a semilocal warm-up, 2 runs (119 to 120 atoms): 1,001 to 1,044 s each on 16 vCPUs (AMD EPYC, Intel Xeon).", "HSE06 single point with a core hole, in VASP, from a semilocal warm-up, 4 runs (119 to 120 atoms): 849 to 1,068 s each on 16 vCPUs (AMD EPYC).", "PBEsol single points without a core hole and with each, in VASP, from a semilocal warm-up, 3 runs (119 to 120 atoms): 219 to 335 s each on 16 vCPUs (AMD EPYC, Intel Xeon).", "PBEsol single point without a core hole, in VASP, from a semilocal warm-up (120 atoms): 109 s on 16 vCPUs (AMD EPYC)."]}